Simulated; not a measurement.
{"formula": "SrBiO3", "space_group": "C2/c", "property": "relaxed structure and formation energy", "method": {"name": "r²SCAN", "program": "dft", "known_error": "On oxides and halides in our tests, it missed measured formation enthalpies by 0.07 eV per atom and volumes by 1% on average. Its competing phases and elements may have used one too. Put on one zero, their energies agreed within 0.13 meV per atom in nine of ten, but about one magnetic run in fifty ended in another state."}, "notes": ["A learned potential took the relaxation's first steps, and DFT finished it. No distortion of lower symmetry was looked for, except any that an order of spins or orbitals brings, so the crystal may be unstable against one.", "The values with spin–orbit coupling rest on a further run, with no atom moved. All the others leave it out. In our tests on four compounds of Pb, formation energies lay 0.12 eV per atom below measured enthalpies on average without the coupling, and 0.03 below with it.", "The hull is built from a list of measured and predicted phases of these elements, in the same method. Most of those were relaxed by a learned potential and then loosely by DFT, which in a few left the potential's cell as it was.", "Without spin–orbit coupling, which lowers free atoms of Tl, Pb, Bi and Po, the cohesive energy is too high.", "A label such as Bi1 counts that element's sites, in the structure's order.", "The formation energy is relative to fcc Sr (ferromagnetic in r²SCAN, unlike the real metal; the moments lower that metal by about 8 meV per Sr atom), rhombohedral Bi and O₂ molecules."], "structure": {"cell": {"a": 10.582, "b": 6.047, "c": 10.328, "beta": 109.21}, "sites": [["Sr", "8f", 0.1371, 0.2038, 0.6311], ["Bi", "4c", 0.25, 0.25, 0], ["Bi", "4e", 0, 0.276, 0.25], ["O", "8f", 0.0786, 0.2313, 0.0647], ["O", "8f", 0.1523, 0.4587, 0.8309], ["O", "8f", 0.1759, 0.027, 0.3736]], "relaxed_in": "r²SCAN", "before_relaxation": {"source": "a calculated one from the Alexandria database", "space_group": "C2/c", "cell": {"a": 10.698, "b": 6.139, "c": 10.452, "beta": 109.49}, "sites": [["Sr", "8f", 0.1381, 0.2044, 0.6329], ["Bi", "4c", 0.25, 0.25, 0], ["Bi", "4e", 0, 0.2721, 0.25], ["O", "8f", 0.0761, 0.2283, 0.0641], ["O", "8f", 0.1537, 0.4626, 0.8306], ["O", "8f", 0.1738, 0.0257, 0.3682]]}}, "values": {"formation_energy_eV_per_atom": -1.981, "energy_above_hull_meV_per_atom": 14, "cohesive_energy_eV_per_atom": 4.5, "band_gap_eV": 0.91, "gap_is_direct": false, "least_direct_gap_eV": 1.0, "density_g_per_cm3": 7.33, "volume_Å3_per_atom": 15.6, "magnetic_order": "none", "formation_energy_with_spin_orbit_eV_per_atom": -1.885, "band_gap_with_spin_orbit_eV": 0.84, "least_direct_gap_with_spin_orbit_eV": 0.92, "dimensions_of_bonding": 3, "is_polar": false, "nearest_neighbours_Å": {"Bi–O": 2.11, "Sr–O": 2.51}, "neighbours": {"Sr": "7 O at 2.51 to 3.02 Å [4 more O at 3.50 to 3.58 Å]", "Bi1": "6 O (2 at 2.11 and 4 at 2.13 Å) [BiO₆ octahedron, angles 87 to 93°]", "Bi2": "6 O (2 at 2.23, 2 at 2.34 and 2 at 2.41 Å) [BiO₆ octahedron, angles 85 to 103°]", "O1": "2 Bi at 2.13 and 2.34 Å and 2 Sr at 2.51 and 2.74 Å", "O2": "2 Bi at 2.13 and 2.23 Å (146° apart) and 2 Sr at 2.54 and 2.60 Å", "O3": "2 Bi at 2.11 and 2.41 Å and 3 Sr (1 at 2.58, 1 at 2.78 and 1 at 3.02 Å)"}, "shortest_distances_of_other_pairs_Å": {"Sr–Bi": 3.44}, "lowest_mixture_of_other_formulas": [{"formula": "Sr4Bi2O9", "space_group": "P2_1/c", "share_of_atoms": 0.375, "formation_energy_eV_per_atom": -2.206, "structure_is_by_analogy": true}, {"formula": "SrBi2O4", "space_group": "C2/m", "share_of_atoms": 0.35, "formation_energy_eV_per_atom": -1.855, "structure_is_from": "the Materials Project"}, {"formula": "Sr2Bi2O7", "space_group": "Imma", "share_of_atoms": 0.275, "formation_energy_eV_per_atom": -1.875, "structure_is_by_analogy": true}], "energy_above_that_mixture_meV_per_atom": 11}, "measured": ["Measured on SrBiO3 (P21/c): volume 15.38 Å³/atom (diffraction)."], "notes_on_the_results": {"notes": ["Through its 7 O, Sr shares a face with 1 Bi, edges with 4 Sr and 4 Bi, and corners with 2 Sr and 3 Bi. Through its 6 O, Bi1 shares faces with 2 Sr, edges with 2 Sr, and corners with 4 Sr and 6 Bi (Bi–O–Bi 145 to 153°). Through its 6 O, Bi2 shares edges with 6 Sr, and corners with 2 Sr and 6 Bi (Bi–O–Bi 145 to 153°).", "The crystal lies 14 meV per atom above another structure of this formula, a measured one (COD 1008815) in space group P2_1/c. That structure has a formation energy of −1.995 eV per atom and 15.5 Å³ per atom, and is listed with 20 atoms in its primitive cell. On its own mesh of k-points, that structure's gap is 0.8 eV in r²SCAN (a full calculation, which looks between those k-points, may find it up to 1 eV narrower, or closed).", "No moments survive from a start with parallel spins.", "The band gap is indirect, from a point near k = (0.06, 0.52, −0.05) to the zone-boundary point k = (1, 0, 0). The least direct gap lies at the zone-boundary point k = (1, 0, 0). Here k is in the reciprocal axes of the conventional cell.", "At its size, the gap in r²SCAN is typically 20 to 40% too narrow, by our tests, and can be under half the real one."]}, "run_times": {"relaxation_and_ground_state": ["The learned potential PET-MAD, first guess at the structure, which DFT may not use (20 atoms): 16 s on 4 vCPUs (AMD EPYC).", "r²SCAN single point, 2 runs (20 atoms): 16 s (48 k-points) and 20 s (32 k-points, spin-polarised) on 4 vCPUs (AMD EPYC).", "r²SCAN single point (20 atoms, 120 k-points): 10 s on 16 vCPUs (AMD EPYC).", "r²SCAN relaxation (20 atoms, 64 k-points, 7 steps): 16 s on 16 vCPUs (AMD EPYC).", "r²SCAN single point with band energies, 3 runs (20 atoms, 72 k-points): from 11 s (bands at 59 k-points) to 21 s (bands at 150 k-points) on 16 vCPUs (AMD EPYC), summing to 43 s.", "r²SCAN+SOC single point with band energies (20 atoms, 48 k-points, bands at 12 k-points): 20 s on 16 vCPUs (AMD EPYC).", "Together these used 27 vCPU-minutes."]}}